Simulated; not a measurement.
{"material": "amorphous Ge₂₆Se₅₀Te₂₄", "nominal_atomic_percent": {"Ge": 26.0, "Se": 50.0, "Te": 24.0}, "how_its_cells_were_made": "A learned potential (a NEP) cooled 6 melts of about 100 atoms (starting temperature 1200 K) at 0.7 K/ps, under 0.3 GPa, and another, PET-MAD, annealed them. VASP, in r²SCAN+rVV10 without spin, then relaxed each glass's atoms and volume at 0 K. The melts were cooled under a load, which was chosen to bring six trial glasses near their measured densities. So fast a quench leaves more disorder than a real glass has, and the composition may really crystallise or unmix.", "cell": "Number 2 of 6. One cell's values scatter about the glass's.", "atoms_in_the_cell": {"Ge": 26, "Se": 50, "Te": 24}, "structure": {"method": "A learned potential's quench, last relaxed in r²SCAN+rVV10 by our DFT code.", "cubic_cell_side_angstrom": 14.708, "positions_angstrom": {"Ge": [[12.43, 9.26, 5.38], [10.21, 3.56, 2.2], [14.58, 4.32, 8.12], [7.74, 8.44, 14.36], [5.57, 6.01, 6.26], [1.42, 5.01, 11.25], [8.92, 4.09, 10.18], [4.68, 0.46, 8.69], [1.75, 6.7, 13.69], [3.58, 10.91, 10.06], [11.45, 9.91, 9.0], [1.48, 3.16, 14.25], [9.33, 7.81, 11.11], [1.03, 12.77, 11.84], [8.67, 0.36, 1.48], [12.4, 6.95, 2.75], [12.14, 2.85, 9.54], [1.77, 14.54, 0.83], [9.48, 11.25, 6.19], [4.23, 9.01, 0.45], [5.64, 13.65, 11.74], [7.25, 13.16, 4.1], [4.38, 12.94, 6.17], [3.65, 8.55, 8.12], [6.2, 7.24, 2.99], [12.64, 12.39, 11.82]], "Se": [[5.05, 6.66, 8.45], [3.93, 7.83, 2.49], [8.69, 6.31, 9.34], [0.14, 5.15, 5.88], [7.27, 11.12, 5.34], [7.93, 8.54, 2.03], [0.09, 1.51, 0.59], [14.36, 10.77, 11.97], [11.74, 2.01, 11.73], [11.36, 12.87, 13.79], [10.85, 1.34, 1.52], [12.77, 5.15, 9.41], [9.66, 13.41, 7.24], [11.22, 8.59, 1.51], [14.24, 9.78, 3.9], [3.02, 0.23, 6.98], [9.95, 2.72, 8.52], [1.91, 5.17, 8.97], [5.96, 14.08, 14.04], [2.41, 8.83, 10.13], [9.25, 6.83, 13.28], [2.48, 8.89, 6.07], [4.71, 11.23, 1.15], [3.67, 1.03, 1.59], [4.93, 13.58, 3.87], [4.81, 11.41, 12.0], [11.14, 12.1, 9.99], [6.82, 3.17, 10.86], [1.99, 12.63, 9.66], [11.06, 10.99, 4.47], [0.67, 2.92, 12.01], [2.52, 13.16, 13.71], [3.43, 5.59, 12.39], [6.72, 7.8, 5.27], [7.79, 9.62, 11.03], [2.07, 8.99, 14.17], [9.49, 9.45, 7.74], [11.53, 7.08, 5.0], [4.05, 0.6, 10.97], [14.0, 14.33, 11.49], [9.88, 3.65, 4.57], [1.23, 5.24, 0.8], [11.64, 8.4, 10.81], [3.8, 5.45, 4.8], [14.66, 6.67, 12.14], [5.14, 10.35, 8.37], [8.49, 12.75, 2.07], [13.34, 9.63, 7.57], [5.59, 7.83, 13.63], [7.21, 1.49, 2.96]], "Te": [[8.12, 0.69, 13.69], [12.35, 0.1, 4.65], [12.47, 4.65, 1.54], [3.6, 2.93, 5.59], [10.37, 4.07, 12.36], [8.43, 0.54, 5.05], [6.42, 13.34, 8.13], [14.22, 1.77, 8.38], [8.53, 10.64, 13.22], [12.21, 13.73, 7.16], [13.13, 12.02, 0.73], [8.21, 4.53, 0.85], [7.88, 13.95, 10.57], [6.96, 3.79, 6.64], [5.28, 3.14, 8.75], [2.77, 10.89, 2.84], [12.98, 9.41, 14.6], [6.24, 4.65, 2.77], [0.95, 3.07, 4.7], [12.19, 2.78, 5.22], [1.21, 13.26, 3.02], [3.98, 2.51, 14.27], [0.21, 7.51, 2.99], [2.1, 11.41, 6.36]]}}, "density": {"method": "The volume that VASP's r²SCAN+rVV10 gave after the learned potential's quench.", "known_error": "It was about 4% under the measured density in 32 chalcogenide glasses and films.", "g_per_cm3": 4.65}, "thermal_conductivity": {"method": "Calculated by the harmonic theory of Allen and Feldman, in r²SCAN+rVV10 without spin, by our plane-wave PAW DFT code. That relaxed the cell's atoms again at its volume, to 0.003 eV/Å, and found its force constants by perturbation theory, at 300 eV and Γ. They were interpolated to 4×4×4 wavevectors, with the long-ranged forces of the Born charges. A mode's diffusivity sums its couplings to the others by the heat flux, and we gave that sum's delta function a Gaussian's standard deviation of 0.35 meV, which is four spacings of the lower half of the modes. The modes have Bose–Einstein statistics, and the structure is frozen at every temperature. Anharmonicity, the long free paths of sound waves, any electrons' heat and a film's interfaces are left out.", "known_error": "It usually reads low, and it failed its check on changes. For about 35 chalcogenide glasses and films at room temperature, it gave a median of about 0.75 of the measured value, and 0.6 to 1.15 for eight in ten. Most bulk selenides read about 0.7, as did Ge₂Sb₂Te₅, the best-measured film, while one laboratory's films and two Te-rich glasses mostly read high. It followed the changes among bulk Ge–Ga–Se glasses, but among like tellurides it did worse than assuming none. Other temperatures are unchecked, and many such glasses soften or crystallise below 600 K.", "at_300_k_w_per_m_k": 0.128, "along_x_y_and_z_at_300_k_w_per_m_k": [0.111, 0.134, 0.138], "by_temperature_w_per_m_k": {"100 K": 0.117, "150 K": 0.123, "200 K": 0.126, "250 K": 0.127, "300 K": 0.128, "400 K": 0.129, "500 K": 0.129, "600 K": 0.129}}, "dielectric_response": {"method": "Perturbation theory in r²SCAN+rVV10 by our DFT code, on one shifted k-point, with the ions' part from the harmonic modes at Γ. One soft mode can dominate that part in a cell.", "known_error": "These weren't checked against measurements, and defect levels in a quenched cell's gap can inflate them. In 99 chalcogenide cells the electronic constant was a median 6% above that of a method in VASP, and the static one 9%. In this cell, the program warned that the k-points may be too few for this response.", "electronic_dielectric_constant": 8.2, "static_dielectric_constant": 11.6, "mean_born_charges_e": {"Ge": 2.37, "Se": -1.33, "Te": 0.2}}, "run_times": ["r²SCAN+rVV10 relaxation, perturbation theory with a field and Allen–Feldman sums in our DFT code (100 atoms): 1,061 s on 16 vCPUs (AMD EPYC)."]}